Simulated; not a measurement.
{"material": "amorphous Ge₂₅Ga₈Te₆₇", "nominal_atomic_percent": {"Ga": 8.0, "Ge": 25.0, "Te": 67.0}, "how_its_cells_were_made": "A learned potential (a NEP) cooled 6 melts of about 100 atoms (starting temperature 1200 K) at 0.7 K/ps, under 0.3 GPa, and another, PET-MAD, annealed them. VASP, in r²SCAN+rVV10 without spin, then relaxed each glass's atoms and volume at 0 K. The melts were cooled under a load, which was chosen to bring six trial glasses near their measured densities. So fast a quench leaves more disorder than a real glass has, and the composition may really crystallise or unmix.", "cell": "Number 6 of 6. One cell's values scatter about the glass's.", "atoms_in_the_cell": {"Ga": 8, "Ge": 25, "Te": 67}, "structure": {"method": "A learned potential's quench, last relaxed in r²SCAN+rVV10 by our DFT code.", "cubic_cell_side_angstrom": 15.014, "positions_angstrom": {"Ga": [[3.3, 7.14, 9.04], [5.64, 6.51, 6.03], [12.78, 3.61, 4.92], [0.29, 1.92, 7.33], [13.82, 12.16, 12.86], [8.13, 9.48, 8.02], [9.65, 1.23, 11.51], [12.11, 9.36, 7.4]], "Ge": [[6.59, 13.17, 6.54], [2.3, 12.35, 4.61], [4.22, 10.57, 7.65], [8.12, 10.35, 4.64], [0.98, 6.01, 11.32], [11.28, 10.46, 10.53], [2.97, 0.64, 0.41], [10.74, 4.92, 0.96], [11.78, 7.34, 3.97], [6.01, 8.11, 14.52], [0.23, 9.35, 2.69], [14.02, 5.37, 8.18], [0.03, 10.13, 9.58], [9.22, 10.0, 14.01], [0.8, 12.38, 1.53], [7.52, 11.02, 0.49], [2.8, 5.36, 0.56], [14.35, 4.76, 0.27], [12.49, 3.91, 11.99], [11.47, 2.08, 8.33], [14.9, 10.41, 0.36], [8.33, 2.46, 2.15], [1.1, 0.53, 11.01], [6.56, 2.68, 5.68], [3.23, 14.59, 7.32]], "Te": [[2.9, 9.0, 2.45], [1.74, 5.07, 8.79], [0.3, 3.72, 5.44], [3.31, 12.07, 2.09], [2.61, 1.71, 8.62], [6.07, 9.76, 9.52], [10.5, 0.95, 2.21], [8.87, 11.85, 6.93], [6.15, 1.98, 9.93], [2.74, 6.19, 3.14], [3.35, 0.98, 12.78], [10.02, 4.23, 8.59], [8.68, 3.78, 14.94], [7.19, 0.42, 11.98], [6.57, 9.08, 1.88], [4.37, 2.64, 4.24], [5.37, 4.08, 11.57], [12.61, 12.02, 0.25], [1.66, 12.88, 10.56], [14.11, 14.67, 6.77], [5.16, 13.43, 8.71], [0.39, 14.64, 0.23], [5.82, 12.19, 13.92], [9.5, 3.9, 11.29], [11.5, 0.55, 13.29], [6.22, 4.48, 7.63], [14.76, 2.86, 13.36], [7.8, 14.62, 0.06], [3.74, 14.89, 4.77], [8.27, 7.7, 13.23], [11.64, 1.42, 5.81], [8.4, 3.97, 4.28], [12.29, 11.76, 8.53], [9.8, 6.99, 2.25], [1.22, 12.92, 7.59], [1.41, 12.15, 13.33], [11.32, 9.74, 4.91], [14.76, 13.21, 3.82], [13.17, 14.26, 11.49], [12.38, 3.09, 2.17], [7.77, 0.32, 5.64], [14.41, 8.17, 7.72], [7.97, 7.86, 5.91], [5.48, 5.61, 3.49], [2.33, 3.64, 12.37], [4.38, 9.78, 13.43], [10.08, 0.12, 9.21], [6.11, 1.08, 1.76], [14.12, 6.92, 2.87], [2.0, 2.99, 1.44], [11.31, 9.54, 0.52], [13.79, 2.53, 9.47], [5.4, 11.18, 5.23], [0.27, 10.46, 5.08], [12.14, 5.89, 14.01], [3.55, 8.03, 6.58], [8.58, 12.73, 2.09], [13.37, 6.24, 10.76], [9.58, 11.72, 12.05], [14.94, 0.91, 2.79], [1.99, 8.58, 10.83], [5.2, 5.66, 14.61], [13.42, 9.7, 11.86], [5.63, 6.66, 10.25], [11.55, 5.7, 5.97], [10.27, 8.36, 9.21], [0.92, 6.82, 14.52]]}}, "density": {"method": "The volume that VASP's r²SCAN+rVV10 gave after the learned potential's quench.", "known_error": "It was about 4% under the measured density in 32 chalcogenide glasses and films.", "g_per_cm3": 5.36}, "thermal_conductivity": {"method": "Calculated by the harmonic theory of Allen and Feldman, in r²SCAN+rVV10 without spin, by our plane-wave PAW DFT code. That relaxed the cell's atoms again at its volume, to 0.003 eV/Å, and found its force constants by perturbation theory, at 420 eV and Γ. They were interpolated to 4×4×4 wavevectors. The long-ranged forces of the Born charges are left out in this cell, where the filled and empty levels at that k-point, which may be a defect's, lie within 0.5 eV, and the levels there are smeared by 0.05 eV. A mode's diffusivity sums its couplings to the others by the heat flux, and we gave that sum's delta function a Gaussian's standard deviation of 0.3 meV, which is four spacings of the lower half of the modes. The modes have Bose–Einstein statistics, and the structure is frozen at every temperature. Anharmonicity, the long free paths of sound waves, any electrons' heat and a film's interfaces are left out.", "known_error": "It usually reads low, and it failed its check on changes. For about 35 chalcogenide glasses and films at room temperature, it gave a median of about 0.75 of the measured value, and 0.6 to 1.15 for eight in ten. Most bulk selenides read about 0.7, as did Ge₂Sb₂Te₅, the best-measured film, while one laboratory's films and two Te-rich glasses mostly read high. It followed the changes among bulk Ge–Ga–Se glasses, but among like tellurides it did worse than assuming none. Other temperatures are unchecked, and many such glasses soften or crystallise below 600 K.", "at_300_k_w_per_m_k": 0.139, "along_x_y_and_z_at_300_k_w_per_m_k": [0.125, 0.152, 0.14], "by_temperature_w_per_m_k": {"100 K": 0.131, "150 K": 0.136, "200 K": 0.137, "250 K": 0.138, "300 K": 0.139, "400 K": 0.139, "500 K": 0.14, "600 K": 0.14}}, "run_times": ["r²SCAN+rVV10 relaxation, perturbation theory and Allen–Feldman sums in our DFT code (100 atoms): 4,584 s on 16 vCPUs (AMD EPYC)."]}